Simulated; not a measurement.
{"material": "amorphous B₀.₆Si₀.₄O₁.₄₆N₀.₁₆ on 4H-SiC", "family": "amorphous insulators on GaN and silicon carbide", "design": {"channel": "4H-SiC", "host": "B", "guest": "Si", "share": 0.4, "nitrogen": 0.1}, "what": "one periodic stack of amorphous B₀.₆Si₀.₄O₁.₄₆N₀.₁₆ and 4H-SiC(0001), with two interfaces", "formula": "B27C120H24N9O75Si138", "method": "Quenched from the melt with the learned potential PET-MAD, and partly relaxed in r²SCAN with the channel's inner planes held. The barriers use this stack's line-up, HSE06 edges for the channel, and dielectric-dependent PBE0 edges for the vibrating glass. The channel is two mirrored halves, whose backs are capped with hydrogen and face each other across a gap.", "check_against_measurements": {"summary": "Barriers for holes were compared with 18 photoemission values from three groups, mostly of simple oxides on GaN. A change of insulator within one group's values was 0.63 eV off, against 1.03 eV for predicting no change, but among the metal oxides alone it was hardly better than predicting no change. Barriers for electrons failed the same check (1.6 eV off, no better than no change), and oxynitrides, the interface's own dipole and the other properties are unchecked.", "properties": {"barrier for holes": {"bar": "missed, with an error in a change of 0.63 eV, where 0.5 was allowed and predicting no change gives 1.03", "least_change_taken_as_resolved": "0.65 eV"}}, "failed": {"barrier for electrons": "an error in a change of 1.63 eV, against a bar of 0.50 and 1.60 for predicting no change"}}, "known_limit": "Against 12 measured cases on GaN and SiC, ten of this method's conduction edges were within about 0.8 eV, as often high as low. MgO's was about 3 eV too low, and that of an oxide of Al and Ti 1.5 eV too high. So a change in the barrier for electrons between insulators was no better than predicting none.", "caveats": ["By our own rule, a cell is partly crystallised if its cations' strongest Bragg peak is over half a perfect crystal's. Glassy ones have 0.15 to 0.4 of it, and some lie between.", "The hybrid's gaps of these glasses can miss those of real films by about 2 eV either way. Silica's is 9.9 eV against a measured 8.9 (Afanas'ev and Stesmans, 2000), and MgO's barriers on GaN are 2.3 eV for holes and 0.1 for electrons, against a measured 1.2 and 2.8 (Supardan and colleagues, 2019)."], "quench_ps": 13.8, "partly_crystallised": false, "strongest_bragg_peak_of_the_cations": 0.235, "barriers_ev": {"electrons": 3.078, "holes": 3.073}, "r2scan_gap_at_one_k_point_ev": 2.769, "largest_force_left_ev_angstrom": 0.081, "structure_from_learned_potential": {"lattice_angstrom": [[9.228, 5.328, 0.0], [-9.228, 5.328, 0.0], [0.0, 0.0, 46.684]], "sites_fractional": [["Si", 0.9972, 0.5004, 0.5865], ["Si", 0.1629, 0.8357, 0.5861], ["Si", 0.0041, 0.003, 0.5899], ["Si", 0.1709, 0.3456, 0.5861], ["Si", 0.3363, 0.6679, 0.5865], ["Si", 0.3354, 0.1687, 0.5849], ["Si", 0.5081, 0.5044, 0.5895], ["Si", 0.6586, 0.8348, 0.5878], ["Si", 0.494, 0.0054, 0.5864], ["Si", 0.669, 0.3355, 0.5866], ["Si", 0.8294, 0.669, 0.5854], ["Si", 0.8316, 0.1687, 0.5855], ["C", 0.1664, 0.6675, 0.5748], ["C", 0.3288, 0.9999, 0.5719], ["C", 0.1668, 0.1722, 0.575], ["C", 0.341, 0.504, 0.5731], ["C", 0.497, 0.839, 0.5735], ["C", 0.5033, 0.3377, 0.574], ["C", 0.6641, 0.6709, 0.5736], ["C", 0.8334, 0.9999, 0.5759], ["C", 0.6639, 0.1675, 0.5727], ["C", 0.8328, 0.5031, 0.5728], ["C", 0.9975, 0.8362, 0.5734], ["C", 0.0, 0.3356, 0.5726], ["Si", 0.1665, 0.6666, 0.5334], ["Si", 0.3326, 0.9996, 0.5323], ["Si", 0.1661, 0.1673, 0.5336], ["Si", 0.3356, 0.5007, 0.5331], ["Si", 0.4994, 0.8343, 0.5331], ["Si", 0.5009, 0.3349, 0.5332], ["Si", 0.6653, 0.6671, 0.5332], ["Si", 0.8336, 0.9993, 0.534], ["Si", 0.6658, 0.1667, 0.5327], ["Si", 0.8332, 0.5003, 0.5327], ["Si", 0.9994, 0.8343, 0.5331], ["Si", 0.0001, 0.3338, 0.5327], ["C", 0.1667, 0.5, 0.5197], ["C", 0.3333, 0.8333, 0.5197], ["C", 0.1667, 1.0, 0.5197], ["C", 0.3333, 0.3333, 0.5197], ["C", 0.5, 0.6667, 0.5197], ["C", 0.5, 0.1667, 0.5197], ["C", 0.6667, 0.5, 0.5197], ["C", 0.8333, 0.8333, 0.5197], ["C", 0.6667, 1.0, 0.5197], ["C", 0.8333, 0.3333, 0.5197], ["C", 0.0, 0.6667, 0.5197], ["C", 0.0, 0.1667, 0.5197], ["Si", 0.1667, 0.5, 0.4791], ["Si", 0.3333, 0.8333, 0.4791], ["Si", 0.1667, 1.0, 0.4791], ["Si", 0.3333, 0.3333, 0.4791], ["Si", 0.5, 0.6667, 0.4791], ["Si", 0.5, 0.1667, 0.4791], ["Si", 0.6667, 0.5, 0.4791], ["Si", 0.8333, 0.8333, 0.4791], ["Si", 0.6667, 1.0, 0.4791], ["Si", 0.8333, 0.3333, 0.4791], ["Si", 0.0, 0.6667, 0.4791], ["Si", 0.0, 0.1667, 0.4791], ["C", 0.1667, 0.6667, 0.4656], ["C", 0.3333, 0.0, 0.4656], ["C", 0.1667, 0.1667, 0.4656], ["C", 0.3333, 0.5, 0.4656], ["C", 0.5, 0.8333, 0.4656], ["C", 0.5, 0.3333, 0.4656], ["C", 0.6667, 0.6667, 0.4656], ["C", 0.8333, 0.0, 0.4656], ["C", 0.6667, 0.1667, 0.4656], ["C", 0.8333, 0.5, 0.4656], ["C", 0.0, 0.8333, 0.4656], ["C", 0.0, 0.3333, 0.4656], ["Si", 0.1667, 0.6667, 0.4252], ["Si", 0.3333, 0.0, 0.4252], ["Si", 0.1667, 0.1667, 0.4252], ["Si", 0.3333, 0.5, 0.4252], ["Si", 0.5, 0.8333, 0.4252], ["Si", 0.5, 0.3333, 0.4252], ["Si", 0.6667, 0.6667, 0.4252], ["Si", 0.8333, 0.0, 0.4252], ["Si", 0.6667, 0.1667, 0.4252], ["Si", 0.8333, 0.5, 0.4252], ["Si", 0.0, 0.8333, 0.4252], ["Si", 0.0, 0.3333, 0.4252], ["C", 1.0, 0.5, 0.4118], ["C", 0.1667, 0.8333, 0.4118], ["C", 0.0, 0.0, 0.4118], ["C", 0.1667, 0.3333, 0.4118], ["C", 0.3333, 0.6667, 0.4118], ["C", 0.3333, 0.1667, 0.4118], ["C", 0.5, 0.5, 0.4118], ["C", 0.6667, 0.8333, 0.4118], ["C", 0.5, 1.0, 0.4118], ["C", 0.6667, 0.3333, 0.4118], ["C", 0.8333, 0.6667, 0.4118], ["C", 0.8333, 0.1667, 0.4118], ["Si", 1.0, 0.5, 0.3713], ["Si", 0.1667, 0.8333, 0.3713], ["Si", 0.0, 0.0, 0.3713], ["Si", 0.1667, 0.3333, 0.3713], ["Si", 0.3333, 0.6667, 0.3713], ["Si", 0.3333, 0.1667, 0.3713], ["Si", 0.5, 0.5, 0.3713], ["Si", 0.6667, 0.8333, 0.3713], ["Si", 0.5, 1.0, 0.3713], ["Si", 0.6667, 0.3333, 0.3713], ["Si", 0.8333, 0.6667, 0.3713], ["Si", 0.8333, 0.1667, 0.3713], ["C", 0.1667, 0.6667, 0.3578], ["C", 0.3333, 0.0, 0.3578], ["C", 0.1667, 0.1667, 0.3578], ["C", 0.3333, 0.5, 0.3578], ["C", 0.5, 0.8333, 0.3578], ["C", 0.5, 0.3333, 0.3578], ["C", 0.6667, 0.6667, 0.3578], ["C", 0.8333, 0.0, 0.3578], ["C", 0.6667, 0.1667, 0.3578], ["C", 0.8333, 0.5, 0.3578], ["C", 0.0, 0.8333, 0.3578], ["C", 0.0, 0.3333, 0.3578], ["H", 0.1667, 0.6667, 0.3348], ["H", 0.3333, 0.0, 0.3348], ["H", 0.1667, 0.1667, 0.3348], ["H", 0.3333, 0.5, 0.3348], ["H", 0.5, 0.8333, 0.3348], ["H", 0.5, 0.3333, 0.3348], ["H", 0.6667, 0.6667, 0.3348], ["H", 0.8333, 0.0, 0.3348], ["H", 0.6667, 0.1667, 0.3348], ["H", 0.8333, 0.5, 0.3348], ["H", 0.0, 0.8333, 0.3348], ["H", 0.0, 0.3333, 0.3348], ["Si", 0.0036, 0.5093, 0.9991], ["Si", 0.172, 0.8384, 0.0002], ["Si", 0.0014, 0.0054, 0.0009], ["Si", 0.1655, 0.3397, 0.0005], ["Si", 0.3407, 0.6741, 0.9995], ["Si", 0.33, 0.1658, 0.0003], ["Si", 0.4963, 0.4983, 0.9996], ["Si", 0.6667, 0.85, 0.9988], ["Si", 0.491, 0.0033, 0.9995], ["Si", 0.6654, 0.3341, 0.001], ["Si", 0.8295, 0.6695, 0.9994], ["Si", 0.8335, 0.1702, 0.0012], ["C", 0.1707, 0.6698, 0.0127], ["C", 0.3305, 0.0036, 0.0155], ["C", 0.1671, 0.1729, 0.0135], ["C", 0.3341, 0.5043, 0.0133], ["C", 0.4994, 0.8402, 0.0138], ["C", 0.4991, 0.3342, 0.0133], ["C", 0.6636, 0.6736, 0.0109], ["C", 0.8347, 0.0044, 0.0141], ["C", 0.664, 0.1673, 0.0131], ["C", 0.8336, 0.504, 0.0135], ["C", 0.9993, 0.8345, 0.0123], ["C", 0.9988, 0.3396, 0.0132], ["Si", 0.1676, 0.6671, 0.0536], ["Si", 0.333, 0.0005, 0.0546], ["Si", 0.1669, 0.1677, 0.054], ["Si", 0.3337, 0.5009, 0.0539], ["Si", 0.4998, 0.8346, 0.0539], ["Si", 0.4997, 0.3331, 0.0539], ["Si", 0.666, 0.6683, 0.053], ["Si", 0.8331, 0.0002, 0.0542], ["Si", 0.6657, 0.1664, 0.0538], ["Si", 0.8337, 0.5008, 0.0539], ["Si", 0.9998, 0.8332, 0.0535], ["Si", 0.9997, 0.3347, 0.0539], ["C", 0.1667, 0.5, 0.0673], ["C", 0.3333, 0.8333, 0.0673], ["C", 0.1667, 1.0, 0.0673], ["C", 0.3333, 0.3333, 0.0673], ["C", 0.5, 0.6667, 0.0673], ["C", 0.5, 0.1667, 0.0673], ["C", 0.6667, 0.5, 0.0673], ["C", 0.8333, 0.8333, 0.0673], ["C", 0.6667, 1.0, 0.0673], ["C", 0.8333, 0.3333, 0.0673], ["C", 0.0, 0.6667, 0.0673], ["C", 0.0, 0.1667, 0.0673], ["Si", 0.1667, 0.5, 0.1079], ["Si", 0.3333, 0.8333, 0.1079], ["Si", 0.1667, 1.0, 0.1079], ["Si", 0.3333, 0.3333, 0.1079], ["Si", 0.5, 0.6667, 0.1079], ["Si", 0.5, 0.1667, 0.1079], ["Si", 0.6667, 0.5, 0.1079], ["Si", 0.8333, 0.8333, 0.1079], ["Si", 0.6667, 1.0, 0.1079], ["Si", 0.8333, 0.3333, 0.1079], ["Si", 0.0, 0.6667, 0.1079], ["Si", 0.0, 0.1667, 0.1079], ["C", 0.1667, 0.6667, 0.1214], ["C", 0.3333, 0.0, 0.1214], ["C", 0.1667, 0.1667, 0.1214], ["C", 0.3333, 0.5, 0.1214], ["C", 0.5, 0.8333, 0.1214], ["C", 0.5, 0.3333, 0.1214], ["C", 0.6667, 0.6667, 0.1214], ["C", 0.8333, 0.0, 0.1214], ["C", 0.6667, 0.1667, 0.1214], ["C", 0.8333, 0.5, 0.1214], ["C", 0.0, 0.8333, 0.1214], ["C", 0.0, 0.3333, 0.1214], ["Si", 0.1667, 0.6667, 0.1618], ["Si", 0.3333, 0.0, 0.1618], ["Si", 0.1667, 0.1667, 0.1618], ["Si", 0.3333, 0.5, 0.1618], ["Si", 0.5, 0.8333, 0.1618], ["Si", 0.5, 0.3333, 0.1618], ["Si", 0.6667, 0.6667, 0.1618], ["Si", 0.8333, 0.0, 0.1618], ["Si", 0.6667, 0.1667, 0.1618], ["Si", 0.8333, 0.5, 0.1618], ["Si", 0.0, 0.8333, 0.1618], ["Si", 0.0, 0.3333, 0.1618], ["C", 1.0, 0.5, 0.1752], ["C", 0.1667, 0.8333, 0.1752], ["C", 0.0, 0.0, 0.1752], ["C", 0.1667, 0.3333, 0.1752], ["C", 0.3333, 0.6667, 0.1752], ["C", 0.3333, 0.1667, 0.1752], ["C", 0.5, 0.5, 0.1752], ["C", 0.6667, 0.8333, 0.1752], ["C", 0.5, 1.0, 0.1752], ["C", 0.6667, 0.3333, 0.1752], ["C", 0.8333, 0.6667, 0.1752], ["C", 0.8333, 0.1667, 0.1752], ["Si", 1.0, 0.5, 0.2157], ["Si", 0.1667, 0.8333, 0.2157], ["Si", 0.0, 0.0, 0.2157], ["Si", 0.1667, 0.3333, 0.2157], ["Si", 0.3333, 0.6667, 0.2157], ["Si", 0.3333, 0.1667, 0.2157], ["Si", 0.5, 0.5, 0.2157], ["Si", 0.6667, 0.8333, 0.2157], ["Si", 0.5, 1.0, 0.2157], ["Si", 0.6667, 0.3333, 0.2157], ["Si", 0.8333, 0.6667, 0.2157], ["Si", 0.8333, 0.1667, 0.2157], ["C", 0.1667, 0.6667, 0.2292], ["C", 0.3333, 0.0, 0.2292], ["C", 0.1667, 0.1667, 0.2292], ["C", 0.3333, 0.5, 0.2292], ["C", 0.5, 0.8333, 0.2292], ["C", 0.5, 0.3333, 0.2292], ["C", 0.6667, 0.6667, 0.2292], ["C", 0.8333, 0.0, 0.2292], ["C", 0.6667, 0.1667, 0.2292], ["C", 0.8333, 0.5, 0.2292], ["C", 0.0, 0.8333, 0.2292], ["C", 0.0, 0.3333, 0.2292], ["H", 0.1667, 0.6667, 0.2522], ["H", 0.3333, 0.0, 0.2522], ["H", 0.1667, 0.1667, 0.2522], ["H", 0.3333, 0.5, 0.2522], ["H", 0.5, 0.8333, 0.2522], ["H", 0.5, 0.3333, 0.2522], ["H", 0.6667, 0.6667, 0.2522], ["H", 0.8333, 0.0, 0.2522], ["H", 0.6667, 0.1667, 0.2522], ["H", 0.8333, 0.5, 0.2522], ["H", 0.0, 0.8333, 0.2522], ["H", 0.0, 0.3333, 0.2522], ["B", 0.4534, 0.5111, 0.9394], ["B", 0.0075, 0.4028, 0.7236], ["N", 0.1259, 0.2043, 0.7882], ["O", 0.7227, 0.6656, 0.6659], ["O", 0.8811, 0.9135, 0.9185], ["O", 0.8939, 0.9578, 0.6772], ["O", 0.3815, 0.3843, 0.8502], ["O", 0.5478, 0.6062, 0.8284], ["O", 0.3671, 0.685, 0.9641], ["O", 0.4038, 0.4085, 0.7989], ["B", 0.7758, 0.4145, 0.8382], ["B", 0.4497, 0.1759, 0.8992], ["O", 0.7475, 0.172, 0.8174], ["Si", 0.1697, 0.3526, 0.9319], ["O", 0.5163, 0.1023, 0.7984], ["O", 0.13, 0.4349, 0.7972], ["Si", 0.5095, 0.7715, 0.9427], ["N", 0.9883, 0.5263, 0.962], ["O", 0.6909, 0.3337, 0.6219], ["O", 0.4234, 0.0791, 0.9196], ["O", 0.1731, 0.772, 0.7262], ["B", 0.0028, 0.0658, 0.7793], ["O", 0.0006, 0.8356, 0.8822], ["O", 0.3057, 0.1498, 0.8204], ["O", 0.6777, 0.8818, 0.8268], ["O", 0.4935, 0.8169, 0.6636], ["O", 0.5901, 0.8841, 0.7307], ["Si", 0.2945, 0.2074, 0.8519], ["O", 0.5053, 0.0515, 0.7445], ["O", 0.6232, 0.8261, 0.6225], ["O", 0.9736, 0.4765, 0.6213], ["B", 0.6928, 0.6154, 0.6379], ["O", 0.1472, 0.8427, 0.6209], ["O", 0.3642, 0.1832, 0.7658], ["Si", 0.7439, 0.3772, 0.8909], ["O", 0.8493, 0.4812, 0.9185], ["O", 0.6805, 0.3494, 0.9653], ["B", 0.086, 0.8379, 0.9053], ["O", 0.1917, 0.1398, 0.6724], ["N", 0.026, 0.9935, 0.627], ["O", 0.261, 0.9077, 0.7748], ["O", 0.3543, 0.1598, 0.6192], ["Si", 0.7599, 0.0944, 0.8883], ["O", 0.5802, 0.308, 0.9006], ["O", 0.4419, 0.3301, 0.6669], ["O", 0.3437, 0.4824, 0.6591], ["O", 0.1596, 0.3558, 0.9661], ["Si", 0.3127, 0.0049, 0.9476], ["O", 0.9997, 0.2177, 0.6617], ["O", 0.1243, 0.1449, 0.8575], ["B", 0.9337, 0.269, 0.6794], ["O", 0.0014, 0.0126, 0.9665], ["O", 0.3827, 0.0867, 0.6632], ["O", 0.9541, 0.2769, 0.7083], ["B", 0.8809, 0.2789, 0.827], ["O", 0.6479, 0.3257, 0.8241], ["O", 0.0847, 0.1866, 0.9216], ["Si", 0.0388, 0.0226, 0.933], ["N", 0.3548, 0.6564, 0.6232], ["Si", 0.3001, 0.2364, 0.7918], ["B", 0.634, 0.1985, 0.8126], ["B", 0.2889, 0.5117, 0.6348], ["O", 0.4737, 0.465, 0.9653], ["O", 0.5952, 0.9915, 0.8765], ["B", 0.0893, 0.2967, 0.8058], ["O", 0.1883, 0.3881, 0.6203], ["O", 0.546, 0.6494, 0.9309], ["O", 0.4797, 0.7414, 0.8683], ["B", 0.743, 0.9383, 0.8016], ["Si", 0.8806, 0.8925, 0.8841], ["O", 0.8892, 0.9942, 0.7983], ["Si", 0.0299, 0.0841, 0.6594], ["Si", 0.6088, 0.747, 0.8485], ["O", 0.4418, 0.928, 0.7012], ["O", 0.316, 0.1431, 0.9656], ["O", 0.1239, 0.6263, 0.7747], ["O", 0.8264, 0.1856, 0.62], ["O", 0.8311, 0.1603, 0.9663], ["N", 0.6589, 0.8935, 0.9624], ["B", 0.1609, 0.67, 0.7071], ["B", 0.6615, 0.8713, 0.7537], ["O", 0.1973, 0.85, 0.966], ["O", 0.4629, 0.006, 0.9655], ["Si", 0.874, 0.797, 0.6798], ["B", 0.4442, 0.4652, 0.826], ["B", 0.3353, 0.1863, 0.6683], ["O", 0.0173, 0.3913, 0.7524], ["N", 0.1523, 0.9597, 0.9241], ["B", 0.0601, 0.8786, 0.6365], ["O", 0.0138, 0.8106, 0.6623], ["N", 0.9975, 0.2471, 0.8313], ["B", 0.746, 0.0388, 0.9503], ["O", 0.1086, 0.4563, 0.9177], ["O", 0.8124, 0.6403, 0.9637], ["Si", 0.0473, 0.561, 0.9271], ["O", 0.4634, 0.829, 0.9147], ["O", 0.8931, 0.7748, 0.7131], ["N", 0.882, 0.0546, 0.8719], ["O", 0.6595, 0.9338, 0.7788], ["B", 0.3963, 0.8141, 0.6831], ["O", 0.7318, 0.7921, 0.7517], ["O", 0.257, 0.7004, 0.6849], ["O", 0.4741, 0.0174, 0.6216], ["Si", 0.8973, 0.8317, 0.7455], ["B", 0.0914, 0.4866, 0.7742], ["Si", 0.8177, 0.4965, 0.9541], ["B", 0.0001, 0.1503, 0.853], ["B", 0.5088, 0.8526, 0.8868], ["O", 0.7462, 0.0646, 0.922], ["B", 0.5139, 0.956, 0.7262], ["O", 0.3596, 0.1513, 0.8764], ["O", 0.8121, 0.6648, 0.6202], ["O", 0.973, 0.7558, 0.7636], ["Si", 0.4111, 0.0596, 0.7707], ["Si", 0.8335, 0.3297, 0.634], ["O", 0.7977, 0.2624, 0.8832], ["B", 0.4075, 0.0851, 0.6348], ["O", 0.0517, 0.5292, 0.7091], ["O", 0.7767, 0.4812, 0.8634], ["N", 0.545, 0.5154, 0.6274], ["O", 0.1011, 0.7109, 0.9101], ["B", 0.4912, 0.7679, 0.637], ["O", 0.8465, 0.3181, 0.668], ["O", 0.9006, 0.4158, 0.8305], ["O", 0.0013, 0.0051, 0.7532], ["B", 0.4417, 0.4401, 0.6521], ["O", 0.3376, 0.4231, 0.9224], ["O", 0.7349, 0.7619, 0.8702], ["Si", 0.1298, 0.7653, 0.7599]]}, "structure_after_r2scan": {"lattice_angstrom": [[9.228, 5.328, 0.0], [-9.228, 5.328, 0.0], [0.0, 0.0, 46.684]], "sites_fractional": [["Si", 0.9981, 0.4984, 0.5866], ["Si", 0.1649, 0.834, 0.5857], ["Si", 0.0051, 0.0001, 0.5903], ["Si", 0.1713, 0.3436, 0.5863], ["Si", 0.3378, 0.6658, 0.5868], ["Si", 0.3368, 0.1662, 0.5854], ["Si", 0.5099, 0.502, 0.5894], ["Si", 0.6614, 0.833, 0.5872], ["Si", 0.4956, 0.0028, 0.5863], ["Si", 0.6705, 0.3331, 0.5869], ["Si", 0.831, 0.6668, 0.5853], ["Si", 0.8331, 0.1669, 0.5855], ["C", 0.1677, 0.6657, 0.5749], ["C", 0.3305, 0.9985, 0.5718], ["C", 0.1682, 0.1704, 0.5755], ["C", 0.3415, 0.5019, 0.5731], ["C", 0.4985, 0.8368, 0.5735], ["C", 0.5042, 0.335, 0.5742], ["C", 0.6658, 0.6688, 0.5734], ["C", 0.8352, 0.9987, 0.5758], ["C", 0.6653, 0.1654, 0.5728], ["C", 0.8338, 0.5012, 0.5729], ["C", 0.9988, 0.8342, 0.5734], ["C", 0.0011, 0.334, 0.5726], ["Si", 0.1667, 0.6661, 0.5335], ["Si", 0.3329, 0.9994, 0.5323], ["Si", 0.1663, 0.1671, 0.5338], ["Si", 0.3358, 0.5002, 0.5331], ["Si", 0.4994, 0.834, 0.5331], ["Si", 0.5011, 0.3344, 0.5333], ["Si", 0.6654, 0.6665, 0.5331], ["Si", 0.8341, 0.9992, 0.5339], ["Si", 0.6659, 0.1663, 0.5328], ["Si", 0.8332, 0.4998, 0.5328], ["Si", 0.9995, 0.834, 0.5331], ["Si", 0.0003, 0.3336, 0.5328], ["C", 0.1667, 0.5, 0.5197], ["C", 0.3333, 0.8333, 0.5197], ["C", 0.1667, 1.0, 0.5197], ["C", 0.3333, 0.3333, 0.5197], ["C", 0.5, 0.6667, 0.5197], ["C", 0.5, 0.1667, 0.5197], ["C", 0.6667, 0.5, 0.5197], ["C", 0.8333, 0.8333, 0.5197], ["C", 0.6667, 1.0, 0.5197], ["C", 0.8333, 0.3333, 0.5197], ["C", 0.0, 0.6667, 0.5197], ["C", 0.0, 0.1667, 0.5197], ["Si", 0.1667, 0.5, 0.4791], ["Si", 0.3333, 0.8333, 0.4791], ["Si", 0.1667, 1.0, 0.4791], ["Si", 0.3333, 0.3333, 0.4791], ["Si", 0.5, 0.6667, 0.4791], ["Si", 0.5, 0.1667, 0.4791], ["Si", 0.6667, 0.5, 0.4791], ["Si", 0.8333, 0.8333, 0.4791], ["Si", 0.6667, 1.0, 0.4791], ["Si", 0.8333, 0.3333, 0.4791], ["Si", 0.0, 0.6667, 0.4791], ["Si", 0.0, 0.1667, 0.4791], ["C", 0.1667, 0.6667, 0.4656], ["C", 0.3333, 0.0, 0.4656], ["C", 0.1667, 0.1667, 0.4656], ["C", 0.3333, 0.5, 0.4656], ["C", 0.5, 0.8333, 0.4656], ["C", 0.5, 0.3333, 0.4656], ["C", 0.6667, 0.6667, 0.4656], ["C", 0.8333, 0.0, 0.4656], ["C", 0.6667, 0.1667, 0.4656], ["C", 0.8333, 0.5, 0.4656], ["C", 0.0, 0.8333, 0.4656], ["C", 0.0, 0.3333, 0.4656], ["Si", 0.1667, 0.6667, 0.4252], ["Si", 0.3333, 0.0, 0.4252], ["Si", 0.1667, 0.1667, 0.4252], ["Si", 0.3333, 0.5, 0.4252], ["Si", 0.5, 0.8333, 0.4252], ["Si", 0.5, 0.3333, 0.4252], ["Si", 0.6667, 0.6667, 0.4252], ["Si", 0.8333, 0.0, 0.4252], ["Si", 0.6667, 0.1667, 0.4252], ["Si", 0.8333, 0.5, 0.4252], ["Si", 0.0, 0.8333, 0.4252], ["Si", 0.0, 0.3333, 0.4252], ["C", 1.0, 0.5, 0.4118], ["C", 0.1667, 0.8333, 0.4118], ["C", 0.0, 0.0, 0.4118], ["C", 0.1667, 0.3333, 0.4118], ["C", 0.3333, 0.6667, 0.4118], ["C", 0.3333, 0.1667, 0.4118], ["C", 0.5, 0.5, 0.4118], ["C", 0.6667, 0.8333, 0.4118], ["C", 0.5, 1.0, 0.4118], ["C", 0.6667, 0.3333, 0.4118], ["C", 0.8333, 0.6667, 0.4118], ["C", 0.8333, 0.1667, 0.4118], ["Si", 1.0, 0.5, 0.3713], ["Si", 0.1667, 0.8333, 0.3713], ["Si", 0.0, 0.0, 0.3713], ["Si", 0.1667, 0.3333, 0.3713], ["Si", 0.3333, 0.6667, 0.3713], ["Si", 0.3333, 0.1667, 0.3713], ["Si", 0.5, 0.5, 0.3713], ["Si", 0.6667, 0.8333, 0.3713], ["Si", 0.5, 1.0, 0.3713], ["Si", 0.6667, 0.3333, 0.3713], ["Si", 0.8333, 0.6667, 0.3713], ["Si", 0.8333, 0.1667, 0.3713], ["C", 0.1667, 0.6667, 0.3578], ["C", 0.3333, 0.0, 0.3578], ["C", 0.1667, 0.1667, 0.3578], ["C", 0.3333, 0.5, 0.3578], ["C", 0.5, 0.8333, 0.3578], ["C", 0.5, 0.3333, 0.3578], ["C", 0.6667, 0.6667, 0.3578], ["C", 0.8333, 0.0, 0.3578], ["C", 0.6667, 0.1667, 0.3578], ["C", 0.8333, 0.5, 0.3578], ["C", 0.0, 0.8333, 0.3578], ["C", 0.0, 0.3333, 0.3578], ["H", 0.1667, 0.6667, 0.3348], ["H", 0.3333, 0.0, 0.3348], ["H", 0.1667, 0.1667, 0.3348], ["H", 0.3333, 0.5, 0.3348], ["H", 0.5, 0.8333, 0.3348], ["H", 0.5, 0.3333, 0.3348], ["H", 0.6667, 0.6667, 0.3348], ["H", 0.8333, 0.0, 0.3348], ["H", 0.6667, 0.1667, 0.3348], ["H", 0.8333, 0.5, 0.3348], ["H", 0.0, 0.8333, 0.3348], ["H", 0.0, 0.3333, 0.3348], ["Si", 0.0031, 0.5033, 0.9995], ["Si", 0.1716, 0.8336, 0.0007], ["Si", 0.0013, 0.0005, 0.0008], ["Si", 0.165, 0.3339, 0.0005], ["Si", 0.3402, 0.6693, 0.9997], ["Si", 0.3299, 0.1611, 0.0005], ["Si", 0.4954, 0.493, 0.9999], ["Si", 0.6657, 0.843, 0.9992], ["Si", 0.4913, 0.9983, 0.0004], ["Si", 0.6651, 0.3299, 0.001], ["Si", 0.8297, 0.6641, 0.9991], ["Si", 0.832, 0.1644, 0.001], ["C", 0.17, 0.6652, 0.0129], ["C", 0.3303, 0.9996, 0.0158], ["C", 0.1668, 0.1683, 0.0136], ["C", 0.3331, 0.4996, 0.0134], ["C", 0.4992, 0.8353, 0.0142], ["C", 0.499, 0.3299, 0.0134], ["C", 0.6637, 0.6683, 0.0109], ["C", 0.8346, 1.0, 0.0141], ["C", 0.6643, 0.164, 0.0133], ["C", 0.8334, 0.4998, 0.0135], ["C", 0.9988, 0.8301, 0.0123], ["C", 0.9981, 0.3341, 0.013], ["Si", 0.1676, 0.6662, 0.0537], ["Si", 0.3328, 0.9999, 0.0547], ["Si", 0.1669, 0.167, 0.0539], ["Si", 0.3333, 0.5001, 0.0538], ["Si", 0.4995, 0.8336, 0.054], ["Si", 0.4995, 0.3321, 0.0539], ["Si", 0.666, 0.6673, 0.053], ["Si", 0.8331, 0.9995, 0.0541], ["Si", 0.6658, 0.1659, 0.0539], ["Si", 0.8337, 0.5, 0.0539], ["Si", 0.9996, 0.8324, 0.0535], ["Si", 0.9995, 0.3336, 0.0538], ["C", 0.1667, 0.5, 0.0673], ["C", 0.3333, 0.8333, 0.0673], ["C", 0.1667, 1.0, 0.0673], ["C", 0.3333, 0.3333, 0.0673], ["C", 0.5, 0.6667, 0.0673], ["C", 0.5, 0.1667, 0.0673], ["C", 0.6667, 0.5, 0.0673], ["C", 0.8333, 0.8333, 0.0673], ["C", 0.6667, 1.0, 0.0673], ["C", 0.8333, 0.3333, 0.0673], ["C", 0.0, 0.6667, 0.0673], ["C", 0.0, 0.1667, 0.0673], ["Si", 0.1667, 0.5, 0.1079], ["Si", 0.3333, 0.8333, 0.1079], ["Si", 0.1667, 1.0, 0.1079], ["Si", 0.3333, 0.3333, 0.1079], ["Si", 0.5, 0.6667, 0.1079], ["Si", 0.5, 0.1667, 0.1079], ["Si", 0.6667, 0.5, 0.1079], ["Si", 0.8333, 0.8333, 0.1079], ["Si", 0.6667, 1.0, 0.1079], ["Si", 0.8333, 0.3333, 0.1079], ["Si", 0.0, 0.6667, 0.1079], ["Si", 0.0, 0.1667, 0.1079], ["C", 0.1667, 0.6667, 0.1214], ["C", 0.3333, 0.0, 0.1214], ["C", 0.1667, 0.1667, 0.1214], ["C", 0.3333, 0.5, 0.1214], ["C", 0.5, 0.8333, 0.1214], ["C", 0.5, 0.3333, 0.1214], ["C", 0.6667, 0.6667, 0.1214], ["C", 0.8333, 0.0, 0.1214], ["C", 0.6667, 0.1667, 0.1214], ["C", 0.8333, 0.5, 0.1214], ["C", 0.0, 0.8333, 0.1214], ["C", 0.0, 0.3333, 0.1214], ["Si", 0.1667, 0.6667, 0.1618], ["Si", 0.3333, 0.0, 0.1618], ["Si", 0.1667, 0.1667, 0.1618], ["Si", 0.3333, 0.5, 0.1618], ["Si", 0.5, 0.8333, 0.1618], ["Si", 0.5, 0.3333, 0.1618], ["Si", 0.6667, 0.6667, 0.1618], ["Si", 0.8333, 0.0, 0.1618], ["Si", 0.6667, 0.1667, 0.1618], ["Si", 0.8333, 0.5, 0.1618], ["Si", 0.0, 0.8333, 0.1618], ["Si", 0.0, 0.3333, 0.1618], ["C", 1.0, 0.5, 0.1752], ["C", 0.1667, 0.8333, 0.1752], ["C", 0.0, 0.0, 0.1752], ["C", 0.1667, 0.3333, 0.1752], ["C", 0.3333, 0.6667, 0.1752], ["C", 0.3333, 0.1667, 0.1752], ["C", 0.5, 0.5, 0.1752], ["C", 0.6667, 0.8333, 0.1752], ["C", 0.5, 1.0, 0.1752], ["C", 0.6667, 0.3333, 0.1752], ["C", 0.8333, 0.6667, 0.1752], ["C", 0.8333, 0.1667, 0.1752], ["Si", 1.0, 0.5, 0.2157], ["Si", 0.1667, 0.8333, 0.2157], ["Si", 0.0, 0.0, 0.2157], ["Si", 0.1667, 0.3333, 0.2157], ["Si", 0.3333, 0.6667, 0.2157], ["Si", 0.3333, 0.1667, 0.2157], ["Si", 0.5, 0.5, 0.2157], ["Si", 0.6667, 0.8333, 0.2157], ["Si", 0.5, 1.0, 0.2157], ["Si", 0.6667, 0.3333, 0.2157], ["Si", 0.8333, 0.6667, 0.2157], ["Si", 0.8333, 0.1667, 0.2157], ["C", 0.1667, 0.6667, 0.2292], ["C", 0.3333, 0.0, 0.2292], ["C", 0.1667, 0.1667, 0.2292], ["C", 0.3333, 0.5, 0.2292], ["C", 0.5, 0.8333, 0.2292], ["C", 0.5, 0.3333, 0.2292], ["C", 0.6667, 0.6667, 0.2292], ["C", 0.8333, 0.0, 0.2292], ["C", 0.6667, 0.1667, 0.2292], ["C", 0.8333, 0.5, 0.2292], ["C", 0.0, 0.8333, 0.2292], ["C", 0.0, 0.3333, 0.2292], ["H", 0.1667, 0.6667, 0.2522], ["H", 0.3333, 0.0, 0.2522], ["H", 0.1667, 0.1667, 0.2522], ["H", 0.3333, 0.5, 0.2522], ["H", 0.5, 0.8333, 0.2522], ["H", 0.5, 0.3333, 0.2522], ["H", 0.6667, 0.6667, 0.2522], ["H", 0.8333, 0.0, 0.2522], ["H", 0.6667, 0.1667, 0.2522], ["H", 0.8333, 0.5, 0.2522], ["H", 0.0, 0.8333, 0.2522], ["H", 0.0, 0.3333, 0.2522], ["B", 0.453, 0.4988, 0.9395], ["B", 0.0105, 0.3642, 0.725], ["N", 0.1397, 0.1603, 0.7893], ["O", 0.7293, 0.6538, 0.6664], ["O", 0.8835, 0.8905, 0.9197], ["O", 0.904, 0.9425, 0.68], ["O", 0.3669, 0.3359, 0.8505], ["O", 0.543, 0.5619, 0.8324], ["O", 0.3686, 0.6765, 0.9644], ["O", 0.4187, 0.3673, 0.8003], ["B", 0.7903, 0.3772, 0.837], ["B", 0.4592, 0.1531, 0.8987], ["O", 0.758, 0.1274, 0.8198], ["Si", 0.1699, 0.3366, 0.9318], ["O", 0.5207, 0.0476, 0.8027], ["O", 0.149, 0.3933, 0.7968], ["Si", 0.5101, 0.7598, 0.9428], ["N", 0.9872, 0.5145, 0.9621], ["O", 0.693, 0.3299, 0.6222], ["O", 0.4328, 0.0696, 0.9214], ["O", 0.1875, 0.731, 0.728], ["B", 0.0168, 0.0197, 0.7815], ["O", 0.001, 0.8078, 0.8839], ["O", 0.3145, 0.1057, 0.8212], ["O", 0.6854, 0.8352, 0.8269], ["O", 0.51, 0.8078, 0.6638], ["O", 0.5945, 0.8316, 0.7326], ["Si", 0.292, 0.1599, 0.852], ["O", 0.5224, 0.0032, 0.7493], ["O", 0.6302, 0.8227, 0.6219], ["O", 0.9749, 0.4744, 0.6215], ["B", 0.697, 0.6089, 0.638], ["O", 0.1531, 0.8413, 0.6205], ["O", 0.3844, 0.1411, 0.768], ["Si", 0.7562, 0.3558, 0.8897], ["O", 0.8524, 0.4661, 0.9178], ["O", 0.6812, 0.3431, 0.9652], ["B", 0.0917, 0.8213, 0.9067], ["O", 0.1953, 0.136, 0.6726], ["N", 0.0251, 0.9845, 0.6276], ["O", 0.2681, 0.864, 0.777], ["O", 0.3563, 0.1548, 0.6197], ["Si", 0.7677, 0.0711, 0.888], ["O", 0.5903, 0.285, 0.8977], ["O", 0.4462, 0.3247, 0.6669], ["O", 0.3456, 0.4739, 0.6586], ["O", 0.1585, 0.3439, 0.9659], ["Si", 0.3164, 0.9964, 0.9484], ["O", 0.9912, 0.1987, 0.663], ["O", 0.1208, 0.0891, 0.8573], ["B", 0.9223, 0.2489, 0.6801], ["O", 0.0036, 0.005, 0.9664], ["O", 0.3851, 0.0801, 0.6635], ["O", 0.9269, 0.2419, 0.7094], ["B", 0.8937, 0.2401, 0.8267], ["O", 0.6582, 0.2802, 0.8251], ["O", 0.0847, 0.1711, 0.9213], ["Si", 0.0414, 0.008, 0.9331], ["N", 0.3609, 0.6537, 0.6235], ["Si", 0.3153, 0.1954, 0.7927], ["B", 0.642, 0.1498, 0.8152], ["B", 0.2914, 0.5085, 0.635], ["O", 0.4729, 0.4562, 0.9658], ["O", 0.6026, 0.9718, 0.8761], ["B", 0.1037, 0.255, 0.8061], ["O", 0.1869, 0.387, 0.6205], ["O", 0.5449, 0.6367, 0.9308], ["O", 0.4843, 0.7193, 0.8688], ["B", 0.7599, 0.8953, 0.8028], ["Si", 0.8802, 0.8623, 0.8857], ["O", 0.9064, 0.948, 0.8012], ["Si", 0.0303, 0.0712, 0.6605], ["Si", 0.609, 0.7093, 0.8503], ["O", 0.4594, 0.9014, 0.7042], ["O", 0.3168, 0.1348, 0.9658], ["O", 0.1362, 0.5846, 0.7764], ["O", 0.8302, 0.1841, 0.6201], ["O", 0.8267, 0.1499, 0.966], ["N", 0.6581, 0.8819, 0.9627], ["B", 0.1824, 0.6346, 0.7083], ["B", 0.6744, 0.8258, 0.7549], ["O", 0.1994, 0.8422, 0.9667], ["O", 0.4633, 0.9959, 0.9665], ["Si", 0.8826, 0.7806, 0.6804], ["B", 0.4428, 0.4218, 0.8278], ["B", 0.3384, 0.1812, 0.668], ["O", 0.0192, 0.3503, 0.7538], ["N", 0.1572, 0.9475, 0.9244], ["B", 0.063, 0.8718, 0.6363], ["O", 0.0206, 0.8, 0.6618], ["N", 0.0097, 0.2079, 0.831], ["B", 0.7468, 0.0255, 0.9504], ["O", 0.1088, 0.44, 0.9178], ["O", 0.8148, 0.6318, 0.9634], ["Si", 0.0502, 0.5458, 0.9277], ["O", 0.4655, 0.8152, 0.9143], ["O", 0.9064, 0.7467, 0.7128], ["N", 0.8848, 0.023, 0.8722], ["O", 0.685, 0.8996, 0.7792], ["B", 0.4132, 0.7945, 0.6843], ["O", 0.742, 0.7436, 0.7533], ["O", 0.276, 0.6776, 0.6854], ["O", 0.4752, 0.0111, 0.6216], ["Si", 0.9081, 0.7884, 0.7462], ["B", 0.1023, 0.4444, 0.7751], ["Si", 0.8189, 0.4877, 0.9535], ["B", 0.0036, 0.1076, 0.8527], ["B", 0.5136, 0.8335, 0.8865], ["O", 0.7528, 0.044, 0.9217], ["B", 0.5272, 0.9134, 0.7292], ["O", 0.3659, 0.1133, 0.8762], ["O", 0.8156, 0.6626, 0.6201], ["O", 0.9813, 0.7078, 0.7634], ["Si", 0.4229, 0.0125, 0.774], ["Si", 0.8362, 0.3269, 0.6342], ["O", 0.8119, 0.2413, 0.8834], ["B", 0.4086, 0.0782, 0.635], ["O", 0.0861, 0.4902, 0.71], ["O", 0.7968, 0.4543, 0.8611], ["N", 0.5493, 0.5115, 0.6276], ["O", 0.1115, 0.6986, 0.9119], ["B", 0.4997, 0.7621, 0.6366], ["O", 0.8483, 0.3118, 0.6682], ["O", 0.9137, 0.3778, 0.8282], ["O", 0.0118, 0.9596, 0.7552], ["B", 0.4453, 0.4342, 0.6519], ["O", 0.3381, 0.4075, 0.9227], ["O", 0.7326, 0.7278, 0.8732], ["Si", 0.1407, 0.7221, 0.7614]]}, "definitions": "The barrier for holes is the channel's valence edge less the insulator's, and that for electrons is the insulator's conduction edge less the channel's. By our own rule, the glass's valence edge passes over one filled level for every 20 anions, which in oxides usually puts it 0.2 to 0.7 eV under the highest, and with nitrogen can put it further. Its conduction edge passes over up to as many empty levels that are spread over fewer than ten atoms.", "run_times": ["r²SCAN and HSE06 on the channel's crystal (8 atoms): 8 s on 16 vCPUs (Intel Xeon).", "melt, quench and vibrations of the glass with PET-MAD, 6 runs (131 atoms): 1,328 to 3,482 s each on 4 vCPUs (AMD EPYC, Intel Xeon).", "r²SCAN relaxation of the glass in the DFT code, 6 runs (131 atoms): 194 to 590 s each on 16 vCPUs (Intel Xeon).", "levels of the glass in the DFT code, once with HSE06 and twice with dielectric-dependent PBE0, 6 runs (131 atoms): 362 to 572 s each on 16 vCPUs (Intel Xeon).", "melt and quench of the insulator on the channel with PET-MAD, 10 runs (297 atoms): 783 to 3,584 s each on 16 vCPUs (AMD EPYC, Intel Xeon).", "r²SCAN relaxation of the stack in the DFT code, 10 runs (393 atoms): 177 to 588 s each on 16 vCPUs (Intel Xeon)."]}